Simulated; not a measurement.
{"formula": "YNi2B2C", "space_group": "I4/mmm", "property": "relaxed structure and ground state", "method": {"name": "PBE0", "program": "dft", "in_general": "The crystal is relaxed with density functional theory in a plane-wave PAW code, using PBE0, a hybrid functional with a quarter of exact exchange, with spin. DFT starts from a learned potential's guess (PET-MAD or PET-OMat) where that lies near the starting structure, and from the starting structure too where the guess goes far. A few collinear magnetic orders are tried wherever a moment survives, and the relaxation keeps the starting symmetry unless such an order lowers it. All this is at 0 K, for perfectly ordered crystals, without zero-point energy, spin–orbit coupling, a Hubbard U or long-range dispersion forces. Here r²SCAN relaxes each crystal first and searches its magnetic orders. PBE0 then relaxes it again on a coarser k-mesh, and its energy is corrected to the usual mesh by the change that r²SCAN shows between the two. In HSE06, where we tested it, that leaves an error of about 2 meV per atom in an insulator, and up to 20 in a metal. Where both functionals give a crystal no moments and a gap of over 0.15 eV, and r²SCAN shows that the coarser mesh displaces its structure, that is corrected in the same way.", "caveats": ["Elemental Ni's magnetic order and energy are in doubt, since its d orbitals have several states. In our tests in HSE06, a ferromagnet of lower symmetry lay 0.05 eV per atom below the cubic one that was compared."]}, "notes": ["PBE0 began from r²SCAN's result, and ran on a coarser k-mesh. Its energy is corrected to the usual mesh by the change that r²SCAN shows between the two, which in a metal leaves it uncertain by 5 to 20 meV per atom.", "Elemental Ni's magnetic order and energy are in doubt, since its d orbitals have several states. In our tests in HSE06, a ferromagnet of lower symmetry lay 0.05 eV per atom below the cubic one that was compared."], "values": {"volume_Å3_per_atom": 10.62, "density_g_per_cm3": 6.25, "formation_energy_eV_per_atom": -0.487, "band_gap_eV": 0.0, "magnetic_order": "none"}, "structure": {"cell": {"a": 3.542, "c": 10.162}, "sites": [["Y", "2a", 0, 0, 0], ["Ni", "4d", 0, 0.5, 0.25], ["B", "4e", 0, 0, 0.3533], ["C", "2b", 0, 0, 0.5]], "relaxed_in": "PBE0", "starting_structure": "a calculated one from the Materials Project", "before_relaxation": {"space_group": "I4/mmm", "cell": {"a": 3.549, "c": 10.373}, "sites": [["Y", "2a", 0, 0, 0], ["Ni", "4d", 0, 0.5, 0.25], ["B", "4e", 0, 0, 0.3561], ["C", "2b", 0, 0, 0.5]]}}, "notes_on_the_results": {"notes": ["Relaxed YNi₂B₂C: space group I4/mmm, 6 atoms in the primitive cell, 10.62 Å³ per atom, 6.25 g/cm³", "Neighbours: Y has 4 C at 2.50 Å, 8 B at 2.91 Å, 8 Ni at 3.10 Å and 4 Y at 3.54 Å [2 more B at 3.59 Å]. Ni has 4 B at 2.06 Å, 4 Ni at 2.50 Å and 4 Y at 3.10 Å [NiB₄ tetrahedron, angles 105 to 119°]. B has 1 C at 1.49 Å and 4 Ni at 2.06 Å. C has 2 B at 1.49 Å (180° apart) and 4 Y at 2.50 Å.", "Formation energy: −0.487 eV per atom, from hcp Y (space group P6_3/mmc, ferromagnetic in the lowest state that our search found in PBE0, unlike the real metal), fcc Ni (space group Fm-3m, antiferromagnetic in the lowest state that our search found in PBE0, unlike the real metal), α-rhombohedral B (space group R-3m) and graphite (space group P6_3/mmc).", "Magnetism: no moments. No lower state with moments came from a search in r²SCAN, or from a start with high spins in PBE0.", "r²SCAN had relaxed the crystal to 10.74 Å³ per atom.", "Band gap (PBE0): none, so it is a metal."]}, "run_times": {"this_calculation": ["r²SCAN single point, 13 runs: from 2 s (6 atoms, 243 k-points) to 57 s (6 atoms, 512 k-points, spin-polarised, light settings) on 4 vCPUs, summing to 4.0 min.", "r²SCAN relaxation (6 atoms, 576 k-points, 6 steps): 26 s on 4 vCPUs (Intel Xeon).", "PBE0 single point, 3 runs (6 atoms, 243 k-points): from 37 s to 56 s (spin-polarised) on 16 vCPUs, summing to 2.5 min.", "PBE0 relaxation (6 atoms, 243 k-points, 6 steps): 99 s on 16 vCPUs (AMD EPYC).", "Together these used 84 vCPU-minutes."]}}